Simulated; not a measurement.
{"title": "HF replacing OH on (*O)₃Si(OH), on amorphous SiO₂ with 1.4 free OH per nm², at site 2", "sort": "exchange of an end group", "process": "chemical etching, by neutral molecules or atoms in a vacuum, with no ions, light or solvent", "equation": "(*O)₃Si(OH) + HF(g) → (*O)₃SiF + H₂O(g)", "notation": "A star marks an atom that is bound to the rest of the solid, a dot a dangling bond, and (g) one molecule or atom in the gas.", "surface": "amorphous SiO₂ with 1.4 free OH per nm². The values are those of this slab's site 2 alone, and a glass's other sites can differ widely, even with the same formula.", "molecules": ["HF, hydrogen fluoride"], "series": [{"series": "A molecule breaks one of a surface atom's bonds (the proton's relay: none; the surface: amorphous SiO₂ with 1.4 free OH per nm²; the site: 2; the bond: to OH; the atom's end groups: (OH); the atom's bonds to the solid: 3)", "what_changes": "the etchant", "here": "HF"}, {"series": "A molecule breaks one of a surface atom's bonds (the etchant: HF; the surface: amorphous SiO₂ with 1.4 free OH per nm²; the site: 2; the bond: to OH; the atom's end groups: (OH); the atom's bonds to the solid: 3)", "what_changes": "the proton's relay", "here": "none"}, {"series": "A molecule breaks one of a surface atom's bonds (the etchant: HF; the proton's relay: none; the atom's end groups: (OH); the atom's bonds to the solid: 3; the kind of bond: an end group's)", "what_changes": "the surface and its site", "here": "amorphous SiO₂ with 1.4 free OH per nm²; site 2; (*O)₃Si(OH); bond to OH"}], "method": {"slab": "The slab was cut from a glass that the learned potential PET-MAD-S 1.6 quenched from the melt, and that r²SCAN+rVV10 relaxed to zero stress. Its lower part is held, and the cut bonds there are capped with H or OH. That potential chose which silanols to condense, and annealed the top, and r²SCAN+rVV10 then chose among several forms. For this record DFT relaxed all but the 34 held atoms of the slab's 95 (Si₂₉H₈O₅₈), in a periodic cell of 12.05 by 12.04 Å at 91° (1.45 nm²) that is 25 Å high. The cell's sides and the held atoms' places were set beforehand, with our DFT code, another plane-wave PAW code.", "dft": "Plane-wave PAW DFT in VASP 6.6.1, with a cutoff of 500 eV, the Γ point alone, Gaussian smearing of 0.01 eV and a dipole correction. Each gas is one molecule in a box, at the same cutoff. The PAW datasets are VASP's F_GW_new, H_GW, O_GW_new and Si, whose projectors are applied in real space on slabs. Structures were converged on r²SCAN+rVV10's own forces, to 0.03 eV/Å unless a doubt says otherwise, by our optimiser, in which a learned potential only chooses the next point. Each energy is then a single point from a fresh start, with its total moment held at a whole number. Where a closed shell on a slab had orbitals that polarise easily, or a narrow gap, a start with opposed moments was tried too, and a triplet if that won, if the gap was narrow or, in r²SCAN+rVV10, if one atom had filled and empty levels close together. A molecule with a small gap was tried at other total moments. Other methods began from r²SCAN+rVV10's moments, and on a slab kept an open shell's total. The lowest state is given, and that search can miss a lower one. The values in HSE06-D3(BJ), rev-vdW-DF2 and RPBE are such single points on r²SCAN+rVV10's structures, and not those methods' own minima or saddles. RPBE has no dispersion term, so can put a state that dispersion binds, as it does a large adsorbed molecule, far too high. Short launches in RPBE start each run, seed its spins, and print the charges of r²SCAN+rVV10's orbitals, which they then hold still. Their energies and forces, of which VASP can warn, aren't used. HSE06's exact exchange is on VASP's coarser grid (PRECFOCK = Fast), which by an estimate puts about 1% of such cases off by 0.02 to 0.05 eV, or over 10% of a small value.", "search": "Paths were searched with the potential PET-MAD (PET-MAD-S 1.6, learned from r²SCAN without spin), with D3(BJ) added. From 1 choice of reacting atoms it relaxed 179 poses with the bonds half made, tried to climb from 26 of them to saddles, and drove the bonds from 16 other starts, and found 16 paths, repeats included. 4 of the lowest paths were then tried in DFT. The record gives one that runs downhill from the gas if there is one, and otherwise the lowest, preferring those without side reactions. Each saddle has a negative curvature in DFT, and was followed down on both sides. A lower path, or another reaction altogether, may exist. Any barrier between the gas and the path's start wasn't searched for in DFT. Beside those counts, a second search from 40 new starts, with another learned potential, offered DFT two further paths. The lowest product was also sought by a second search, from new starts. DFT also relaxed an adsorbed form that an earlier search had met on this surface, for this step or another. That gave the adsorbed complex.", "clusters": "A value “on a cluster” is the slab's in HSE06-D3(BJ), plus the named method's less HSE06-D3(BJ)'s on H13FO10Si5, which is cut from each structure around the reacting atoms, with H on its 11 cut bonds. A gas is its own cluster. Those runs are PySCF's, all-electron and scalar-relativistic (X2C), with density fitting and no counterpoise correction. The functionals are in x2c-TZVPPall with added diffuse functions, and the VV10 and rVV10 terms are evaluated on densities that were converged without them. Whatever the cluster leaves out, such as most of a molecule's binding by dispersion, stays the hybrid's. As a test of the cut, the change from r²SCAN+rVV10 to HSE06-D3(BJ) in the barrier differs by 0.02 eV between cluster and slab, or 1% of that value. In six steps of deposition, ωB97M-V's values on a cluster lay a mean 0.07 eV (6%) from its values on the whole slab in our DFT code, mostly binding more, and 0.19 eV (25%) for one adsorption.", "zero_point_terms": "They are harmonic, from the vibrations of 8 atoms at and around the reacting bonds, with all the others held. DFT's are from central differences of 0.03 Å, which soften the turning of an X–H, so that a free H₂'s or HF's reads up to about 200i cm⁻¹. "}, "known_errors": ["Where 17 saddles from the same search were set against experiments, mostly for small molecules on silicon and metals, r²SCAN+rVV10's energy from the gas was off by 0.38 eV on average (70% of their mean size), and too low in 16. Against seven measured activation energies of eliminations from silanes, halodisilanes and germanes in the gas, r²SCAN+rVV10 with zero-point terms was off by 0.18 eV on average (8%), and missed our mark on the changes between like reactions (0.28 eV off, or about 100% of their mean size). On those molecules ωB97M-V (7%) and CCSD(T) (5%) met our marks. The highest step of one atom's removal didn't predict the measured activation energies of eight whole etches of Si and SiO₂, and missed our mark. Three of those, all by halogens or their atoms, had a stage for which no path to a stable product was found, and the other five were off by 0.8 eV on average (about 80%). These checks, and any counts of repeated searches, are from calculations in our DFT code, another code. The quickest 26 of 28 steps that were searched afresh in both codes had the same sort of outcome, though in one a search found only a part of the path. Their r²SCAN+rVV10 barriers and other energies differed by a mean 0.018 eV (under 2%), and by at most 0.05 eV but for two reaction energies (0.13 and 0.28 eV), whose searches probably found different products. The other 2 weren't compared.", "In a random 44 steps with a whole barrier, a harder search from another seed moved that by a mean 0.04 eV (3%), and lowered no highest saddle by over 0.05 eV, but in two it found only a barrier 0.3 or 0.5 eV (5 or 48%) higher. Of eight with a partial or stray path, it lowered one by 1.05 eV (75% of those barriers' mean). Of 11 with no barrier, it gave a saddle in one. ", "Energies are electronic ones, extrapolated to no smearing, with no zero-point, thermal or entropy terms and no spin–orbit coupling. They hold for this slab and coverage, and the slab's size wasn't varied for this case."], "doubts": ["This is one patch of 1.5 nm² of one glass, whose sites differ from each other and from other patches'. It has strained small rings, and hollows about 5 Å deep. Its two silanols are a vicinal pair, with no hydrogen bond. One top Si is strongly flattened, and may be unusually reactive.", "Some of these results are doubtful; see the notes after them."], "reacting_bonds": {"mechanism_searched": "The reacting Si atom gains F, and the O atom from which it parts gains H.", "site_and_mechanism": "directly", "bonds_to_form": ["Si72–F96", "O91–H97"], "bonds_to_break": ["F96–H97", "Si72–O91"]}, "outcome": "Two saddles were found on the path.", "values": [{"quantity": "barrier", "definition": "The energy of saddle 1 less that of the adsorbed complex. It's the path's largest rise from a minimum to a later saddle. The path itself starts 0.19 eV above the latter, and no barrier between those two was calculated.", "eV": {"r²SCAN+rVV10": 1.2, "HSE06-D3(BJ)": 1.28, "rev-vdW-DF2": 1.15, "RPBE": 1.3, "ωB97M-V on a cluster": 1.27}, "agreement": "The slab's 3 methods with dispersion span 0.13 eV, or 11% of r²SCAN+rVV10's value.", "zero_point_term_to_add_eV": {"r²SCAN+rVV10": -0.05}}, {"quantity": "saddle's energy from the gas", "definition": "The energy of saddle 1 less that of the reactants apart. It's negative where the saddle lies below the gas's level.", "eV": {"r²SCAN+rVV10": 0.56, "HSE06-D3(BJ)": 0.7, "rev-vdW-DF2": 0.56, "RPBE": 1.12, "ωB97M-V on a cluster": 0.7}, "agreement": "The slab's 3 methods with dispersion agree on the sign, and span 0.14 eV, or 25% of r²SCAN+rVV10's value. RPBE, without dispersion, has the same sign as r²SCAN+rVV10.", "zero_point_term_to_add_eV": {"r²SCAN+rVV10": 0.03}}, {"quantity": "reverse barrier", "definition": "The energy of saddle 1 less that of the path's end. It's the largest such rise on the way back from the path's end.", "eV": {"r²SCAN+rVV10": 1.34, "HSE06-D3(BJ)": 1.38, "rev-vdW-DF2": 1.26, "RPBE": 1.43, "ωB97M-V on a cluster": 1.42}, "agreement": "The slab's 3 methods with dispersion span 0.12 eV, or 9% of r²SCAN+rVV10's value.", "zero_point_term_to_add_eV": {"r²SCAN+rVV10": -0.05}}, {"quantity": "adsorption energy"}, {"quantity": "reaction energy", "definition": "The energy of the products apart less that of the reactants apart. It's negative where the step releases energy. The surface after was relaxed from this path's end, and may not be in its lowest form.", "eV": {"r²SCAN+rVV10": -0.42, "HSE06-D3(BJ)": -0.38, "rev-vdW-DF2": -0.38, "RPBE": -0.46, "ωB97M-V on a cluster": -0.39}, "agreement": "The slab's 3 methods with dispersion agree on the sign, and span 0.04 eV, or 10% of r²SCAN+rVV10's value. RPBE, without dispersion, has the same sign as r²SCAN+rVV10.", "zero_point_term_to_add_eV": {"r²SCAN+rVV10": 0.02}}, {"quantity": "reaction energy before anything leaves", "definition": "The energy of the path's end less that of the reactants apart.", "eV": {"r²SCAN+rVV10": -0.78, "HSE06-D3(BJ)": -0.68, "rev-vdW-DF2": -0.7, "RPBE": -0.31, "ωB97M-V on a cluster": -0.72}, "agreement": "The slab's 3 methods with dispersion agree on the sign, and span 0.10 eV, or 13% of r²SCAN+rVV10's value. RPBE, without dispersion, has the same sign as r²SCAN+rVV10.", "zero_point_term_to_add_eV": {"r²SCAN+rVV10": 0.07}}, {"quantity": "desorption energy of what leaves", "definition": "The energy of the products apart less that of the path's end. It includes the surface's relaxation afterwards, and no barrier to it was searched for.", "eV": {"r²SCAN+rVV10": 0.36, "HSE06-D3(BJ)": 0.3, "rev-vdW-DF2": 0.32, "RPBE": -0.14, "ωB97M-V on a cluster": 0.33}, "agreement": "The slab's 3 methods with dispersion agree on the sign, and span 0.06 eV, or 17% of r²SCAN+rVV10's value. RPBE, without dispersion, has the opposite sign to r²SCAN+rVV10.", "zero_point_term_to_add_eV": {"r²SCAN+rVV10": -0.05}}], "notes": ["A separate search over sites and conformers found no product of this equation alone that lies more than 0.05 eV below this path's."], "states": {"about": "All of these are r²SCAN+rVV10's, unless a key names another method. An atom's number is its place in the cell, and a bonded neighbour is any atom within about 1.3 times the sum of the covalent radii, which at a saddle can be a mere contact. Energies count from the surface before the step, with any arriving gas far away. An imaginary wavenumber is from DFT's curvature along a direction that the optimiser's model gave, so its size is roughly a lower limit. Stiff vibrations are the harmonic ones above 1300 cm⁻¹, of the atoms around the reacting bonds alone. A slab's gap and edges are those of the whole thin slab at its k-points, surface states and underside included, so they aren't the material's own. Where a molecule has no bound empty level, its LUMO is a state of its box. The dipole is the whole cell's, and is positive where its positive end is on top. Bader's charges are from VASP's smooth valence density, in basins that critic2 found, and in tests lay up to 0.23 e from those of our DFT code (about 6% of Si's, and 10% of H's). ", "in_order": [{"state": "the surface before the step", "is": "a minimum", "lengths_Å": {"Si72–O91": 1.62}, "stiff_vibrations_per_cm": [3860], "bonded_neighbours_Å": {"Si72": "O91 1.62, O60 1.64, O70 1.64, O93 1.66", "O91": "H92 0.96, Si72 1.62"}, "bader_charges_e": {"Si72": 3.25, "O91": -1.47}, "gap_eV": {"r²SCAN+rVV10": 5.79, "HSE06-D3(BJ)": 6.9}, "band_edges_from_the_vacuum_eV": {"r²SCAN+rVV10": {"highest_filled": -8.0, "lowest_empty": -2.21}, "HSE06-D3(BJ)": {"highest_filled": -8.95, "lowest_empty": -2.05}}, "dipole_e_Å": -0.42}, {"state": "the arriving gas", "is": "a molecule of HF", "lengths_Å": {"F96–H97": 0.92}, "stiff_vibrations_per_cm": [4055], "bonded_neighbours_Å": {"F96": "H97 0.92", "H97": "F96 0.92"}, "bader_charges_e": {"F96": -0.77, "H97": 0.77}, "homo_lumo_gap_eV": {"r²SCAN+rVV10": 9.72, "HSE06-D3(BJ)": 10.73}}, {"state": "the adsorbed complex", "is": "a minimum off the path, the lowest that was found with the gas whole, which may lie at another site", "energy_eV": -0.65, "lengths_Å": {"F96–H97": 0.96, "H97–O78": 1.61, "F96–H95": 1.76}, "stiff_vibrations_per_cm": [3294, 3860], "bonded_neighbours_Å": {"O78": "Si74 1.64, Si71 1.71", "H95": "O94 0.97", "F96": "H97 0.96", "H97": "F96 0.96"}, "bader_charges_e": {"O78": -1.6, "H95": 0.71, "F96": -0.8, "H97": 0.76, "sum over the atoms from the gas": -0.04}, "gap_eV": {"r²SCAN+rVV10": 5.79, "HSE06-D3(BJ)": 6.91}, "dipole_e_Å": -0.76, "other_bonds_since_the_reactants": "O50–Si71 formed"}, {"state": "the path's start", "is": "a minimum", "energy_eV": -0.46, "lengths_Å": {"Si72–F96": 3.28, "O91–H97": 1.69, "F96–H97": 0.94, "Si72–O91": 1.64}}, {"state": "saddle 1", "is": "a saddle", "energy_eV": 0.56, "lengths_Å": {"Si72–F96": 1.93, "O91–H97": 1.15, "F96–H97": 1.21, "Si72–O91": 1.74}, "angles_deg": {"H97–F96–Si72": 76, "O91–Si72–F96": 71, "F96–H97–O91": 128, "Si72–O91–H97": 85}, "imaginary_wavenumber_per_cm": 789, "stiff_vibrations_per_cm": [2065, 3612], "bonded_neighbours_Å": {"Si72": "O70 1.65, O93 1.66, O60 1.69, O91 1.74, F96 1.93", "O91": "H92 0.97, H97 1.15, Si72 1.74", "F96": "H97 1.21, Si72 1.93", "H97": "O91 1.15, F96 1.21"}, "bader_charges_e": {"Si72": 3.26, "O91": -1.45, "F96": -0.79, "H97": 0.7}, "gap_eV": {"r²SCAN+rVV10": 5.5, "HSE06-D3(BJ)": 6.63}, "dipole_e_Å": -0.63, "other_bonds_since_the_reactants": "O50–Si71 formed"}, {"state": "intermediate 1", "is": "a minimum", "energy_eV": -0.01, "lengths_Å": {"Si72–F96": 1.65, "O91–H97": 0.97, "F96–H97": 2.14, "Si72–O91": 1.86}, "other_bonds_since_the_reactants": "O50–Si71 formed"}, {"state": "saddle 2", "is": "a saddle", "energy_eV": 0.0, "lengths_Å": {"Si72–F96": 1.64, "O91–H97": 0.97, "F96–H97": 2.1, "Si72–O91": 1.91}, "angles_deg": {"H97–F96–Si72": 80, "O91–Si72–F96": 79, "F96–H97–O91": 87, "Si72–O91–H97": 112}, "stiff_vibrations_per_cm": [1591, 3257, 3770], "bonded_neighbours_Å": {"Si72": "F96 1.64, O93 1.67, O70 1.68, O60 1.73, O91 1.91", "O91": "H97 0.97, H92 0.99, Si72 1.91", "F96": "Si72 1.64", "H97": "O91 0.97"}, "bader_charges_e": {"Si72": 3.28, "O91": -1.37, "F96": -0.85, "H97": 0.69}, "gap_eV": {"r²SCAN+rVV10": 5.45, "HSE06-D3(BJ)": 6.57}, "dipole_e_Å": -0.65, "other_bonds_since_the_reactants": "O50–Si71 formed"}, {"state": "the path's end", "is": "a minimum", "energy_eV": -0.78, "lengths_Å": {"Si72–F96": 1.58, "O91–H97": 0.96, "F96–H97": 2.9, "Si72–O91": 3.21}, "stiff_vibrations_per_cm": [1634, 3736, 3836], "bonded_neighbours_Å": {"Si72": "F96 1.58, O60 1.63, O70 1.64, O93 1.65", "O91": "H97 0.96, H92 0.97", "F96": "Si72 1.58", "H97": "O91 0.96"}, "bader_charges_e": {"Si72": 3.27, "O91": -1.26, "F96": -0.84, "H97": 0.62}, "gap_eV": {"r²SCAN+rVV10": 5.5, "HSE06-D3(BJ)": 6.63}, "dipole_e_Å": -0.56, "other_bonds_since_the_reactants": "O50–Si71 formed"}, {"state": "the surface after the step", "is": "a minimum", "lengths_Å": {"Si72–F96": 1.58}, "bonded_neighbours_Å": {"Si72": "F96 1.58, O60 1.63, O70 1.63, O93 1.65", "F96": "Si72 1.58"}, "bader_charges_e": {"Si72": 3.26, "F96": -0.83}, "gap_eV": {"r²SCAN+rVV10": 5.83, "HSE06-D3(BJ)": 6.95}, "band_edges_from_the_vacuum_eV": {"r²SCAN+rVV10": {"highest_filled": -8.04, "lowest_empty": -2.21}, "HSE06-D3(BJ)": {"highest_filled": -8.98, "lowest_empty": -2.03}}, "dipole_e_Å": -0.43}, {"state": "the leaving gas", "is": "a molecule of H₂O", "lengths_Å": {"O91–H97": 0.96}, "stiff_vibrations_per_cm": [1632, 3779, 3883], "bonded_neighbours_Å": {"O91": "H92 0.96, H97 0.96", "H97": "O91 0.96"}, "bader_charges_e": {"O91": -1.25, "H97": 0.62}, "homo_lumo_gap_eV": {"r²SCAN+rVV10": 7.19, "HSE06-D3(BJ)": 7.95}}]}, "structures": {"about": "Positions in Å of the reacting groups and the atoms that hold them, with the vacuum along +z. The minima and saddles are r²SCAN+rVV10's. The slab is periodic in its plane, so two bonded atoms may be printed a cell apart.", "the path's start": "O60 8.07 5.88 13.14; O70 9.84 6.05 15.12; Si72 8.31 5.66 14.74; O91 7.44 6.78 15.58; H92 6.48 6.73 15.54; O93 7.79 4.18 15.28; F96 8.74 8.92 14.81; H97 8.18 8.25 15.20", "saddle 1": "O60 7.98 5.87 13.15; O70 9.67 6.23 14.96; Si72 8.10 5.74 14.83; O91 6.83 6.90 15.13; H92 6.62 7.60 14.49; O93 7.55 4.22 15.19; F96 7.99 6.11 16.72; H97 7.19 6.87 16.22", "saddle 2": "O60 7.94 5.92 13.22; O70 9.69 6.16 14.93; Si72 8.06 5.75 14.94; O91 6.42 6.72 14.90; H92 6.24 7.27 14.10; O93 7.52 4.19 15.21; F96 7.95 6.22 16.51; H97 6.26 7.19 15.73", "the path's end": "O60 8.03 5.89 13.12; O70 9.75 6.05 15.09; Si72 8.20 5.66 14.72; O91 5.09 5.23 14.06; H92 4.67 5.54 13.25; O93 7.70 4.18 15.25; F96 7.32 6.70 15.51; H97 4.68 5.77 14.75"}, "notes_on_the_results": {"doubts": ["By saddle 1, O50–Si71 formed too. The equation doesn't show that, and the energies include it."]}, "run_times": ["search for the step's paths with the learned potential PET-MAD and D3(BJ) (97 atoms): 3,536 s on 16 vCPUs (AMD EPYC).", "starts for a second search with the learned potential PET-MAD and D3(BJ) (97 atoms): 432 s on 8 vCPUs (AMD EPYC).", "searches for saddles and their ends with a learned potential, and not DFT (97 atoms): 99 s on one shared H100.", "single points on a second search's paths with the learned potential PET-MAD and D3(BJ) (97 atoms): 95 s on 4 vCPUs (Intel Xeon).", "search for the lowest product with the learned potential PET-MAD and D3(BJ) (97 atoms): 148 s on 16 vCPUs (Intel Xeon).", "first guesses at the step's saddles with the learned potential PET-MAD and D3(BJ) (97 atoms): 312 s on 16 vCPUs (Intel Xeon).", "relaxations with a learned potential, and not DFT (94 atoms): 20 s on one shared H100.", "checks of the proposed structures with the learned potential PET-MAD and D3(BJ) (97 atoms): 60 s on 8 vCPUs (AMD EPYC).", "single points of a molecule or a capped cluster in HSE06-D3(BJ), ωB97M-V, r²SCAN+rVV10, in a triple-zeta basis, in PySCF, 6 runs (26 to 29 atoms): 226 to 460 s each on 16 vCPUs (AMD EPYC, Intel Xeon).", "single points of a molecule or a capped cluster in HSE06-D3(BJ), ωB97M-V, r²SCAN+rVV10, in a triple-zeta basis, in PySCF, 2 runs (2 to 3 atoms): 10 to 17 s each on 8 vCPUs (AMD EPYC)."]}